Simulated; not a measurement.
{"formula": "Al2O3", "crystal": "Al2O3", "space_group": "R-3c", "property": "how much a point defect lowers the lattice thermal conductivity", "of": {"defect": "La on Al's site", "site": "12c (0, 0, 0.1482)", "charge": 0, "unpaired_electrons": 0, "guest's_distance_from_that_site_in_r²SCAN_Å": 0.55, "masses_amu": {"La": 138.9, "Al": 27.0}, "1e20_per_cm3_as_percent_of_the_atoms": 0.085}, "series": ["Defects on Al's site in Al2O3, at a charge of 0, as scatterers of heat", "La on Al's site in Al2O3, at each charge, as a scatterer of heat", "La on Al's site in different crystals, at a charge of 0, as a scatterer of heat"], "method": {"programs": "VASP 6.6.1 for the forces, phono3py 4.13 for three-phonon scattering and the Boltzmann equation, FourPhonon 1.3 for four-phonon scattering, and our own scripts for the sum over the three lowest branches, isotope scattering (by Tamura's formula), relaxations, force constants and T-matrix", "steps": ["The defect's spin and starting structure were taken from a separate search of ours in VASP, among several structures. By that search's energies in r²SCAN, set against HSE06's band edges, this is its stable charge for Fermi levels from 1.5 to 8.11 eV above the valence-band top, in a gap of 8.11 eV.", "It was relaxed in r²SCAN in supercells of 80 and 160 sites, and from r²SCAN's structure in HSE06 and in PBEsol in 80, each at that method's own lattice constants. Its distances and stretching constants are given for the large supercell in r²SCAN, and for the small one in the other two.", "In each of those, force constants were calculated for the guest and its first neighbours, and for any far-moved or spin-bearing atoms and their neighbours, by moves of ±0.02 Å, with symmetry used for equivalent atoms. In r²SCAN's small supercell that was done for the nearest 20 atoms, out to about the second neighbours, and every method takes the outer ones' part from there. HSE06 and PBEsol take the change from the small supercell to the large one from r²SCAN. Further out, to about 8 Å, the change in the force constants comes from the defect's strain and the pure crystal's third-order constants.", "Each phonon's rate of scattering is the T-matrix's, which holds to all orders for one defect in an endless crystal (after Mingo and others, 2010). It's averaged over the defect's orientations, multiplied by the concentration, and added to the phonon's other rates. A rate that is given for a frequency is a weighted mean over the phonons within about 12% of it, each scaled to it as the fourth power (or within about 20% and as the square, for the pure crystal's). So near a sharp resonance it can be far from the rate at that very frequency. Mass and bonds interfere, so their separate parts don't add up to the whole. A resonance here is a frequency at which one scattering channel's phase shift rises through an odd multiple of π/2, where that channel scatters as strongly as it can. It may be sharp or very broad, and is counted only if the shift goes on by at least 0.1π before it falls back. The shifts are found with the crystal's spectrum smoothed over about 0.2% of its highest frequency, so a resonance that needs a sharper feature of that spectrum, such as a flat band's edge, isn't counted. In 200 tests on coarser grids of frequencies and wavevectors, 96% gave the same result within 3%. In the others the lowest resonance moved by up to 60%, or was found on only one grid.", "The pure crystal was relaxed in each method, at 0 K and with no thermal expansion. HSE06's was relaxed in r²SCAN with the hybrid's change in the forces and stress added, as found in a supercell of 80 atoms.", "Its harmonic force constants come from moving each atom by ±0.02 Å, in r²SCAN in a supercell of 160 atoms. HSE06's and PBEsol's are those, plus the method's own difference from r²SCAN in 80 atoms. Each supercell has one k-point, away from Γ, and a cutoff of 420 eV. The dipoles' long-range part has VASP's Born charges in PBEsol, and the electronic permittivity in r²SCAN from our DFT code. It's multiplied by 1.01 in HSE06 and 0.92 in PBEsol, as fitted to their distant force constants.", "Its third- and fourth-order constants were fitted to the forces in small, randomly shaken supercells, in r²SCAN and in PBEsol. HSE06 has no fit of its own. It takes r²SCAN's, with the third order multiplied by 0.99, the ratio of the two methods' cubic forces in one shaken supercell.", "The conductivity is the lattice's alone, with three-phonon, four-phonon and natural isotope scattering, and is a mean over directions unless one is named. Relaxation times were summed over a mesh of 2,535 wavevectors, except in the three lowest branches, which our own script summed over 6,000 distinct ones that crowd towards Γ. There the three- and four-phonon rates are interpolated, with the three-phonon ones near Γ calculated on meshes two and four times as fine. For longer waves than were calculated, both are taken to fall as the square of the frequency. What the full solution of the Boltzmann equation adds to the relaxation times' result was taken from a mesh of 441 wavevectors, and the tunnelling between branches was added."], "known_error": "This method missed our pass mark against measurements at 300 K. For 11 impurities that give few free carriers, r²SCAN's added thermal resistivity is typically off by a factor of 1.6, either way, where the mark was 1.5. The worst three are off by 2.5 to 3, and the conductivity itself typically by 22%. Of 21 pairs of their samples that differ clearly, 15 are in the right order. A twelfth impurity gave no result. No oxide is in that check. The change in the force constants is cut off beyond the nearest atoms, in every method alike. Against r²SCAN's own forces for a frozen sound wave, on ten dopants, that put the bonds' part of the scattering off by about 10% in the middle of the acoustic band, and by a typical factor of 1.5 (2.7 at worst) at the lowest frequencies tested, either way. Against published calculations of 12 defects, r²SCAN's added resistivity is within 40% for nine. For three shallow dopants it's about two to four times smaller than theirs, which we haven't explained."}, "results": {"r²SCAN": {"mean_conductivity_at_300_K_W_per_m_K": {"pure": 38.8, "1e17 per cm³": 38.8, "1e18 per cm³": 38.5, "1e19 per cm³": 36.1, "1e20 per cm³": 26.0, "1e21 per cm³": 11.9}, "defects_per_cm3_that_lower_it_by": {"a tenth": 1.6e+19, "half": 2.7e+20}, "with_1e20_defects_per_cm3": {"fall_at_300_K_percent": 33, "added_thermal_resistivity_at_300_K_m_K_per_kW": 13, "conductivity_at_300_K_with_part_of_the_scattering_W_per_m_K": {"the change of mass alone": 29.0, "the change of the bonds alone": 31.8}, "other_conductivities_W_per_m_K": {"across c, at 300 K": {"pure": 38.9, "with_defects": 26.2}, "along c, at 300 K": {"pure": 38.7, "with_defects": 25.6}, "at 200 K": {"pure": 76.0, "with_defects": 40.6}, "at 400 K": {"pure": 26.5, "with_defects": 19.8}, "at 600 K": {"pure": 16.7, "with_defects": 13.9}, "with boundaries that limit free paths to 20 nm, at 300 K": {"pure": 13.3, "with_defects": 10.3}, "with boundaries that limit free paths to 100 nm, at 300 K": {"pure": 22.5, "with_defects": 15.3}, "with boundaries that limit free paths to 1000 nm, at 300 K": {"pure": 32.2, "with_defects": 20.6}}, "below_which_half_of_the_heat_is_carried_by_relaxation_times_at_300_K": {"frequency_THz": {"pure": 5.1}, "free_path_nm": {"pure": 53}}, "mean_scattering_rates_of_phonons_at_300_K_per_ns": {"2 THz": {"by_the_defects": 2.7, "by_their_mass_alone": 1.8, "by_their_bonds_alone": 0.57, "in_the_pure_crystal": 33}, "3 THz": {"by_the_defects": 44, "by_their_mass_alone": 18, "by_their_bonds_alone": 3.1, "in_the_pure_crystal": 75}, "4 THz": {"by_the_defects": 340, "by_their_mass_alone": 220, "by_their_bonds_alone": 11, "in_the_pure_crystal": 130}, "6 THz": {"by_the_defects": 130, "by_their_mass_alone": 120, "by_their_bonds_alone": 110, "in_the_pure_crystal": 260}, "8 THz": {"by_the_defects": 150, "by_their_mass_alone": 75, "by_their_bonds_alone": 170, "in_the_pure_crystal": 360}, "12 THz": {"by_the_defects": 230, "by_their_mass_alone": 43, "by_their_bonds_alone": 220, "in_the_pure_crystal": 350}}}, "lowest_resonance": {"frequency_THz": 3.6}, "the_guest's_neighbours": [{"to": "3 O", "distance_Å": 2.14, "stretching_constant_eV_per_Å2": 15.0}, {"to": "3 O", "distance_Å": 2.48, "stretching_constant_eV_per_Å2": 2.8}], "Al's_neighbours_in_the_pure_crystal": [{"to": "3 O", "distance_Å": 1.85, "stretching_constant_eV_per_Å2": 6.7}, {"to": "3 O", "distance_Å": 1.97, "stretching_constant_eV_per_Å2": 1.5}], "principal_stiffnesses_against_moving_that_atom_alone_eV_per_Å2": {"La": [15.8, 35.8, 35.8], "Al in the pure crystal": [20.3, 23.0, 23.0]}}, "HSE06": {"mean_conductivity_at_300_K_W_per_m_K": {"pure": 36.7, "1e17 per cm³": 36.6, "1e18 per cm³": 36.4, "1e19 per cm³": 34.2, "1e20 per cm³": 24.8, "1e21 per cm³": 11.5}, "defects_per_cm3_that_lower_it_by": {"a tenth": 1.6e+19, "half": 2.8e+20}, "with_1e20_defects_per_cm3": {"fall_at_300_K_percent": 32, "added_thermal_resistivity_at_300_K_m_K_per_kW": 13, "conductivity_at_300_K_with_part_of_the_scattering_W_per_m_K": {"the change of mass alone": 27.6, "the change of the bonds alone": 30.2}, "other_conductivities_W_per_m_K": {"across c, at 300 K": {"pure": 36.7, "with_defects": 25.0}, "along c, at 300 K": {"pure": 36.6, "with_defects": 24.4}, "at 200 K": {"pure": 71.3, "with_defects": 38.7}, "at 400 K": {"pure": 25.2, "with_defects": 18.9}, "at 600 K": {"pure": 15.9, "with_defects": 13.3}, "with boundaries that limit free paths to 20 nm, at 300 K": {"pure": 12.9, "with_defects": 10.0}, "with boundaries that limit free paths to 100 nm, at 300 K": {"pure": 21.5, "with_defects": 14.8}, "with boundaries that limit free paths to 1000 nm, at 300 K": {"pure": 30.5, "with_defects": 19.8}}, "below_which_half_of_the_heat_is_carried_by_relaxation_times_at_300_K": {"frequency_THz": {"pure": 5.1}, "free_path_nm": {"pure": 51}}, "mean_scattering_rates_of_phonons_at_300_K_per_ns": {"2 THz": {"by_the_defects": 2.9, "by_their_mass_alone": 1.9, "by_their_bonds_alone": 0.62, "in_the_pure_crystal": 35}, "3 THz": {"by_the_defects": 51, "by_their_mass_alone": 20, "by_their_bonds_alone": 3.3, "in_the_pure_crystal": 80}, "4 THz": {"by_the_defects": 340, "by_their_mass_alone": 240, "by_their_bonds_alone": 12, "in_the_pure_crystal": 140}, "6 THz": {"by_the_defects": 140, "by_their_mass_alone": 110, "by_their_bonds_alone": 120, "in_the_pure_crystal": 280}, "8 THz": {"by_the_defects": 160, "by_their_mass_alone": 73, "by_their_bonds_alone": 180, "in_the_pure_crystal": 380}, "12 THz": {"by_the_defects": 230, "by_their_mass_alone": 42, "by_their_bonds_alone": 220, "in_the_pure_crystal": 380}}}, "lowest_resonance": {"frequency_THz": 3.6}, "the_guest's_neighbours": [{"to": "3 O", "distance_Å": 2.13, "stretching_constant_eV_per_Å2": 15.5}, {"to": "3 O", "distance_Å": 2.47, "stretching_constant_eV_per_Å2": 2.7}], "Al's_neighbours_in_the_pure_crystal": [{"to": "3 O", "distance_Å": 1.85, "stretching_constant_eV_per_Å2": 6.4}, {"to": "3 O", "distance_Å": 1.97, "stretching_constant_eV_per_Å2": 1.4}], "principal_stiffnesses_against_moving_that_atom_alone_eV_per_Å2": {"La": [15.6, 36.0, 36.0], "Al in the pure crystal": [19.9, 22.7, 22.7]}}, "PBEsol": {"mean_conductivity_at_300_K_W_per_m_K": {"pure": 35.9, "1e17 per cm³": 35.9, "1e18 per cm³": 35.6, "1e19 per cm³": 33.5, "1e20 per cm³": 24.4, "1e21 per cm³": 11.2}, "defects_per_cm3_that_lower_it_by": {"a tenth": 1.6e+19, "half": 2.8e+20}, "with_1e20_defects_per_cm3": {"fall_at_300_K_percent": 32, "added_thermal_resistivity_at_300_K_m_K_per_kW": 13, "conductivity_at_300_K_with_part_of_the_scattering_W_per_m_K": {"the change of mass alone": 27.0, "the change of the bonds alone": 29.7}, "other_conductivities_W_per_m_K": {"across c, at 300 K": {"pure": 36.1, "with_defects": 24.7}, "along c, at 300 K": {"pure": 35.5, "with_defects": 23.8}, "at 200 K": {"pure": 69.5, "with_defects": 38.0}, "at 400 K": {"pure": 24.7, "with_defects": 18.6}, "at 600 K": {"pure": 15.6, "with_defects": 13.0}, "with boundaries that limit free paths to 20 nm, at 300 K": {"pure": 12.7, "with_defects": 9.95}, "with boundaries that limit free paths to 100 nm, at 300 K": {"pure": 21.2, "with_defects": 14.6}, "with boundaries that limit free paths to 1000 nm, at 300 K": {"pure": 29.9, "with_defects": 19.5}}, "below_which_half_of_the_heat_is_carried_by_relaxation_times_at_300_K": {"frequency_THz": {"pure": 5.0}, "free_path_nm": {"pure": 49}}, "mean_scattering_rates_of_phonons_at_300_K_per_ns": {"2 THz": {"by_the_defects": 3.2, "by_their_mass_alone": 2.1, "by_their_bonds_alone": 0.58, "in_the_pure_crystal": 36}, "3 THz": {"by_the_defects": 73, "by_their_mass_alone": 23, "by_their_bonds_alone": 3.2, "in_the_pure_crystal": 81}, "4 THz": {"by_the_defects": 350, "by_their_mass_alone": 280, "by_their_bonds_alone": 12, "in_the_pure_crystal": 140}, "6 THz": {"by_the_defects": 120, "by_their_mass_alone": 100, "by_their_bonds_alone": 130, "in_the_pure_crystal": 280}, "8 THz": {"by_the_defects": 150, "by_their_mass_alone": 70, "by_their_bonds_alone": 160, "in_the_pure_crystal": 360}, "12 THz": {"by_the_defects": 220, "by_their_mass_alone": 39, "by_their_bonds_alone": 210, "in_the_pure_crystal": 380}}}, "lowest_resonance": {"frequency_THz": 3.4}, "the_guest's_neighbours": [{"to": "3 O", "distance_Å": 2.13, "stretching_constant_eV_per_Å2": 14.7}, {"to": "3 O", "distance_Å": 2.48, "stretching_constant_eV_per_Å2": 2.6}], "Al's_neighbours_in_the_pure_crystal": [{"to": "3 O", "distance_Å": 1.86, "stretching_constant_eV_per_Å2": 6.4}, {"to": "3 O", "distance_Å": 1.97, "stretching_constant_eV_per_Å2": 1.6}], "principal_stiffnesses_against_moving_that_atom_alone_eV_per_Å2": {"La": [14.5, 33.9, 33.9], "Al in the pure crystal": [19.0, 21.7, 21.7]}}}, "agreement": "At 300 K, 1e20 of these defects per cm³ lower the mean conductivity by 33% in r²SCAN, 32% in HSE06 and 32% in PBEsol. So the methods agree closely on the added resistivity, whose largest value is 1.03 times the smallest. Beside that of the Al that it replaces, the guest's mean stiffness is 32% higher in r²SCAN, 34% higher in HSE06 and 32% higher in PBEsol. In every method the change of mass alone scatters more than that of the bonds. The lowest resonance is at 3.6 THz in r²SCAN, 3.6 THz in HSE06 and 3.4 THz in PBEsol.", "structure": {"host": {"cell_in_Å": {"r²SCAN": {"a": 4.754, "c": 12.98}, "HSE06": {"a": 4.751, "c": 12.973}, "PBEsol": {"a": 4.773, "c": 13.008}}, "sites_in_r²SCAN": [["Al", "12c", 0.0, 0.0, 0.1482], ["O", "18e", 0.3063, 0.0, 0.25]], "starting_structure": "a measured one from the Crystallography Open Database"}, "the_guest's_place_in_r²SCAN_as_fractions_of_the_cell": [0.0, 0.0, 0.106], "nearby_atoms_in_r²SCAN_in_Å_from_the_guest_with_x_along_a_and_y_in_the_plane_of_a_and_b": [["La", 0.0, 0.0, 0.0], ["O", 1.14, 1.78, -0.31], ["O", -2.11, 0.1, -0.31], ["O", 0.97, -1.88, -0.31], ["O", 1.54, 0.06, 1.94], ["O", -0.82, 1.3, 1.94], ["O", -0.72, -1.36, 1.94], ["O", -0.89, -1.35, -2.35], ["O", -0.72, 1.44, -2.35], ["O", 1.61, -0.1, -2.35], ["Al", -2.45, 1.39, 1.08], ["Al", 0.02, -2.82, 1.08], ["Al", 2.43, 1.43, 1.08], ["O", -1.64, 2.61, -0.28], ["O", 3.08, 0.12, -0.28], ["Al", -2.48, -1.44, -1.16], ["O", -1.44, -2.73, -0.28], ["Al", 0.0, 2.87, -1.16], ["Al", 2.49, -1.43, -1.16], ["Al", 0.0, 0.0, 3.12]]}, "notes": {"on all the methods": ["These values are for this defect alone, spread at random, with no clusters or precipitates. The higher concentrations may be far more than the crystal can dissolve.", "In r²SCAN the guest has moved 0.6 Å off the site of the Al that it replaces, so it isn't a plain substitution.", "Spin–orbit coupling is left out.", "In r²SCAN, the added resistivity at 1e20 per cm³ changes by 0.33% without the finest mesh of wavevectors, by relaxation times, and by 9.7% if the second neighbours' own force constants come from the strain alone.", "One of the pure crystal's shear moduli can be found from its long waves in two ways, which elasticity requires to agree. As speeds of sound, they differ by 7% in r²SCAN, probably from errors in the supercell's most distant force constants. ", "The pure crystal's own force constants and scattering rates were calculated once beforehand, in 304 core-hours, which the runs below leave out."]}, "run_times": ["r²SCAN relaxation in VASP, 2 runs (80 to 160 atoms): 439 to 1,410 s each on 16 vCPUs (AMD EPYC).", "r²SCAN force constants in VASP, 4 runs (80 to 160 atoms): 1,348 to 2,986 s each on 16 vCPUs (AMD EPYC, Intel Xeon).", "the change in the force constants, and the supercell's stability, 4 runs: 2 s each on 4 vCPUs (AMD EPYC, Intel Xeon).", "the T-matrix, and the Boltzmann equation in phono3py, 3 runs: 231 to 272 s each on 16 vCPUs (AMD EPYC, Intel Xeon).", "the scattering's phase shifts, for any resonances, 3 runs: 55 to 71 s each on 16 vCPUs (AMD EPYC).", "HSE06 relaxation in VASP (80 atoms): 554 s on 16 vCPUs (Intel Xeon).", "HSE06 force constants in VASP, 2 runs (80 atoms): 3,784 to 11,854 s each on 16 vCPUs (AMD EPYC, Intel Xeon).", "PBEsol relaxation in VASP (80 atoms): 198 s on 16 vCPUs (AMD EPYC).", "PBEsol force constants in VASP (80 atoms): 848 s on 16 vCPUs (AMD EPYC)."]}